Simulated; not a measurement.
{"formula": "CoSb2", "space_group": "Pnnm", "property": "shifts of the vibrations at Γ with pressure", "method": {"name": "harmonic modes at Γ, from force constants by perturbation theory in r²SCAN, in cells with 2% less and more volume, with the shape and atoms relaxed", "program": "The DFT code, with our own scripts for the modes and their slopes", "known_error": "In our only test on a metal, Sb, the slope was nearly twice the measured one, while in 14 insulators without moments, half of 62 measured slopes, all under 10 cm⁻¹ per GPa, were met within 0.4."}, "notes": ["A Grüneisen parameter is −d ln ν/d ln V, and a slope is that times the frequency over the bulk modulus, both at zero pressure and 0 K.", "In our tests, two codes' Grüneisen parameters differed by up to 0.15 for lines above 170 cm⁻¹, and mostly by up to 0.4 for those from 90 to 150, and none under 90 was compared. For a line near 90 cm⁻¹ that pressure softens fast, they were −5.9 and −4.4.", "In our tests on 20 non-magnetic metals in r²SCAN, 1.5 times the k-points along each axis changed the highest line's Grüneisen parameter by 3% or less in 18, and by 10 and 14% in the other two.", "The k-points can move a metal's low modes far: in our tests a denser mesh raised one by half in one metal, and made a large imaginary one real in another.", "Wavevectors q are in the reciprocal axes of the conventional cell.", "The values leave out spin–orbit coupling.", "The remaining notes are on the crystal's structure and ground state.", "A real form can lie above another if it is made at high pressure or temperature. DFT can also misrank two forms, as r²SCAN puts rutile above anatase, and hcp Co above bcc.", "r²SCAN puts the magnetic metals Cr, Fe and Co too low in energy beside many of their compounds, so one that has been made can seem unstable, most of all where that element is among its competing phases."], "caution": "Some of these results are doubtful; see the notes after them.", "values": {"highest_mode_slope_cm-1_per_GPa": 4.7, "highest_mode_gruneisen_parameter": 1.95, "least_gruneisen_parameter_of_modes_from_50_cm-1": 0.8, "modes": [{"frequency_cm-1": 103, "symmetry": "Au", "allowed_in": "neither Raman nor infrared", "gruneisen_parameter": 0.8, "slope_cm-1_per_GPa": 0.8, "kinetic_energy_and_motion": "Sb 95%"}, {"frequency_cm-1": 104, "symmetry": "B2g", "allowed_in": "Raman", "gruneisen_parameter": 1.3, "slope_cm-1_per_GPa": 1.3, "kinetic_energy_and_motion": "Sb 100%"}, {"frequency_cm-1": 110, "symmetry": "B2u", "allowed_in": "infrared", "gruneisen_parameter": 1.2, "slope_cm-1_per_GPa": 1.2, "kinetic_energy_and_motion": "Sb 93%"}, {"frequency_cm-1": 111, "symmetry": "B3g", "allowed_in": "Raman", "gruneisen_parameter": 1.2, "slope_cm-1_per_GPa": 1.3, "kinetic_energy_and_motion": "Sb 100%"}, {"frequency_cm-1": 134, "symmetry": "B3u", "allowed_in": "infrared", "gruneisen_parameter": 1.1, "slope_cm-1_per_GPa": 1.4, "kinetic_energy_and_motion": "Sb 93%"}, {"frequency_cm-1": 155, "symmetry": "Ag", "allowed_in": "Raman", "gruneisen_parameter": 1.7, "slope_cm-1_per_GPa": 2.5, "kinetic_energy_and_motion": "Sb 100%"}, {"frequency_cm-1": 163, "symmetry": "Ag", "allowed_in": "Raman", "gruneisen_parameter": 2.1, "slope_cm-1_per_GPa": 3.4, "kinetic_energy_and_motion": "Sb 100%"}, {"frequency_cm-1": 180, "symmetry": "B1g", "allowed_in": "Raman", "gruneisen_parameter": 1.85, "slope_cm-1_per_GPa": 3.2, "kinetic_energy_and_motion": "Sb 100%"}, {"frequency_cm-1": 190, "symmetry": "B1g", "allowed_in": "Raman", "gruneisen_parameter": 1.71, "slope_cm-1_per_GPa": 3.1, "kinetic_energy_and_motion": "Sb 100%"}, {"frequency_cm-1": 209, "symmetry": "Au", "allowed_in": "neither Raman nor infrared", "gruneisen_parameter": 1.78, "slope_cm-1_per_GPa": 3.6, "kinetic_energy_and_motion": "Co 95%; stretches Co–Sb"}, {"frequency_cm-1": 216, "symmetry": "B1u", "allowed_in": "infrared", "gruneisen_parameter": 1.55, "slope_cm-1_per_GPa": 3.2, "kinetic_energy_and_motion": "Co 81%, Sb 19%; stretches Co–Sb"}, {"frequency_cm-1": 222, "symmetry": "B2u", "allowed_in": "infrared", "gruneisen_parameter": 1.93, "slope_cm-1_per_GPa": 4.1, "kinetic_energy_and_motion": "Co 96%; stretches Co–Sb"}, {"frequency_cm-1": 227, "symmetry": "B3u", "allowed_in": "infrared", "gruneisen_parameter": 1.92, "slope_cm-1_per_GPa": 4.2, "kinetic_energy_and_motion": "Co 88%; stretches Co–Sb"}, {"frequency_cm-1": 242, "symmetry": "B3u", "allowed_in": "infrared", "gruneisen_parameter": 2.06, "slope_cm-1_per_GPa": 4.8, "kinetic_energy_and_motion": "Co 85%; stretches Co–Sb"}, {"frequency_cm-1": 251, "symmetry": "B2u", "allowed_in": "infrared", "gruneisen_parameter": 1.95, "slope_cm-1_per_GPa": 4.7, "kinetic_energy_and_motion": "Co 77%, Sb 23%; stretches Co–Sb"}], "bulk_modulus_GPa": 104, "percent_change_of_axes_for_1_percent_of_volume": {"a": 0.16, "b": 0.29, "c": 0.55}}, "structure": {"cell": {"a": 5.575, "b": 6.386, "c": 3.391}, "sites": [["Co", "2a", 0, 0, 0], ["Sb", "4g", 0.2006, 0.3581, 0]], "relaxed_in": "r²SCAN", "starting_structure": "a calculated one from the Materials Project"}, "ground_state": {"method": "r²SCAN", "program": "dft", "energy_above_hull_meV_per_atom": 46, "magnetic_order": "none"}, "notes_on_the_results": {"notes": ["If it's really a metal, free electrons largely hide the infrared lines.", "Its harmonic spectrum, by frozen waves, has a mode of 91i cm⁻¹ at q = (1/2, 0, 1/2), so the crystal may distort at 0 K, and all of this is for the undistorted structure.", "The remaining notes are on the crystal's structure and ground state.", "Another structure of this formula, one from the Materials Project in space group P2_1/c, lies 10 meV per atom below the crystal."]}, "run_times": {"this_property": ["r²SCAN relaxation in a fixed cell, 8 runs (6 atoms, 756 k-points): from 9 s to 16 s (both of those: 3 steps) on 16 vCPUs (AMD EPYC), summing to 97 s.", "r²SCAN DFPT Γ-point phonons with their ground state, 3 runs (6 atoms, 756 k-points): 8.1 to 8.8 min each on 16 vCPUs (AMD EPYC), summing to 25 min.", "Together these used 7.1 vCPU-hours."]}}